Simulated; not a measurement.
{"formula": "GeF3", "space_group": "R-3", "property": "relaxed structure and formation energy", "method": {"name": "r²SCAN", "program": "dft", "known_error": "On oxides and halides in our tests, it missed measured formation enthalpies by 0.07 eV per atom and volumes by 1% on average. Its competing phases and elements may have used any of our builds. Put on one zero, their energies agreed within 0.13 meV per atom in nine of ten, but about one magnetic run in fifty ended in another state."}, "notes": ["The hull is built from a list of measured and predicted phases of these elements, in the same method. Most of those were relaxed by a learned potential and then loosely by DFT, which in a few left the potential's cell as it was.", "A label such as Ge1 counts that element's sites, in the structure's order.", "The formation energy is relative to diamond Ge and F₂ molecules.", "The gap of a halide in r²SCAN is typically 25 to 35% too narrow, by our tests."], "structure": {"cell": {"a": 5.156, "c": 14.161}, "sites": [["Ge", "3a", 0, 0, 0], ["Ge", "3b", 0, 0, 0.5], ["F", "18f", 0.0084, 0.2897, 0.0738]], "relaxed_in": "r²SCAN", "before_relaxation": {"source": "a calculated one from the Open Quantum Materials Database", "space_group": "P-1", "cell": {"a": 4.83, "b": 4.832, "c": 5.349, "alpha": 64.3, "beta": 63.72, "gamma": 60.69}, "sites": [["Ge", "1a", 0, 0, 0], ["Ge", "1h", 0.5, 0.5, 0.5], ["F", "2i", 0.0365, 0.7888, 0.771], ["F", "2i", 0.2121, 0.6057, 0.2234], ["F", "2i", 0.3964, 0.0421, 0.7701]]}}, "values": {"formation_energy_eV_per_atom": -2.417, "energy_above_hull_meV_per_atom": 14, "cohesive_energy_eV_per_atom": 4.05, "band_gap_eV": 4.8, "gap_is_direct": false, "least_direct_gap_eV": 4.95, "density_g_per_cm3": 3.96, "volume_Å3_per_atom": 13.58, "magnetic_order": "none", "dimensions_of_bonding": 3, "is_polar": false, "nearest_neighbours_Å": {"Ge–F": 1.81}, "neighbours": {"Ge1": "6 F at 1.81 Å [GeF₆ octahedron]", "Ge2": "6 F at 2.25 Å [GeF₆ octahedron]", "F": "2 Ge at 1.81 and 2.25 Å (139° apart)"}, "shortest_distances_of_other_pairs_Å": {"Ge–Ge": 3.8}, "lowest_mixture_of_other_formulas": [{"formula": "Ge3F8", "space_group": "P2_1/c", "share_of_atoms": 0.688, "formation_energy_eV_per_atom": -2.385, "structure_is_from": "the Materials Project"}, {"formula": "GeF4", "space_group": "Cmce", "share_of_atoms": 0.312, "formation_energy_eV_per_atom": -2.532, "structure_is_from": "our own calculations"}], "energy_above_that_mixture_meV_per_atom": 14}, "notes_on_the_results": {"notes": ["DFT reaches this structure both by itself and after a learned potential has taken the relaxation's first steps. No distortion of lower symmetry was looked for, except any that an order of spins or orbitals brings, so the crystal may be unstable against one.", "The crystal's relaxation began in space group P-1 with 8 atoms in the primitive cell, and ended within 0.03 Å of the higher symmetry of space group R-3.", "Through its 6 F, each Ge shares corners with 6 Ge (Ge–F–Ge 139°).", "The GeF₄ in the mixture lies 4 meV per atom below a measured form, which is in space group I-43m (COD 1530188).", "Another structure of this formula, one built by analogy in space group Fm-3m, lies 20 meV per atom above the crystal.", "No moments survive from a start with parallel spins.", "The band gap is indirect, from a point near k = (0, 0.39, 1.32) to the zone-boundary point k = (0.5, 0, 0.5). The least direct gap lies at the zone-boundary point k = (0, 0, 1.5). Here k is in the reciprocal axes of the conventional cell."]}, "run_times": {"relaxation_and_ground_state": ["The learned potential PET-MAD, first guess at the structure, which DFT may not use (8 atoms): 10 s on 4 vCPUs (AMD EPYC).", "r²SCAN single point, 2 runs (8 atoms, spin-polarised): 12 s (100 k-points) and 12 s (5×5×5 k-mesh) on 4 vCPUs (AMD EPYC).", "r²SCAN relaxation, 2 runs (8 atoms): 7 s (100 k-points, 8 steps) and 8 s (7×7×7 k-mesh, 2 steps) on 16 vCPUs (AMD EPYC).", "r²SCAN relaxation, 2 runs (8 atoms): 10 s (60 k-points, 6 steps) and 12 s (4×4×4 k-mesh, 7 steps) on 4 vCPUs (AMD EPYC).", "r²SCAN single point with band energies (8 atoms, 100 k-points, bands at 262 k-points): 7 s on 16 vCPUs (AMD EPYC).", "r²SCAN single point with band energies (8 atoms, 100 k-points, bands at 81 k-points): 9 s on 4 vCPUs (AMD EPYC).", "Together these used 10 vCPU-minutes."]}}